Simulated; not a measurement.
{"material": "CoAl on BeTe(001)", "family": "semiconductors under one contact", "design": {"semiconductor": "BeTe", "face": "(001)", "contact": "CoAl"}, "name": "CoAl on BeTe(001)", "semiconductor": "BeTe", "semiconductor_face": "(001)", "contact": "CoAl", "contact_structure": "CsCl type", "contact_space_group": "Pm-3m", "spin": "none, so any magnetic order is left out", "terminating_element": null, "segregated_element": null, "method": "Periodic cells of alternating semiconductor and contact, each with two interfaces and its own orientation of the contact, which takes the strain. The learned potential PET-MAD chose each cell's endings and arrangement. Our DFT code then relaxed all but the semiconductor's middle in r²SCAN (PAW, 480 eV). A barrier joins r²SCAN's Fermi level to the bulk's HSE06 band edges through the electrostatic potential in that middle, with spin–orbit coupling in the valence edge. It and the interface energy are means of the cell's two interfaces. The interface energy is against the bulk semiconductor and the strained contact, whose strain energy is the learned potential's, at the chemical potentials given, which are in the middle of any range that is left free, and against the pure element for any added atoms. That with no reservoir has each cell at the potentials that favour it least, of those that the two crystals allow. A relaxation has settled once its forces are under 0.12 eV/Å and the next step promises under 0.03 eV, or once they are under 0.35 eV/Å and two steps have gained under 0.03 eV.", "check_against_measurements": {"summary": "The calculated electron barriers were compared with 84 published values, for cleanly laid metals and a few silicides on 16 semiconductors, and their difference between two semiconductors under one contact was 0.42 eV off (root mean square), or 0.38 eV without two partly finished cases. Diamond, SiC, GaN and ZnO were then set aside, as their barriers had been 0.6 to 1.2 eV off in separate checks of changing the contact, and on the other eleven it was 0.30 eV off, against 0.58 eV for predicting none, with barriers that were 0.16 eV too low on average, and nearly 0.4 eV on ZnS, ZnTe and CdTe. The difference between two contacts on one III–V crystal was worse than predicting none, and so was that between two nitrides or other such compounds on Si or Ge. On Ge, counting a later comparison, six of the seven contacts that were calculated under 0.35 eV measure 0.49 to 0.60. The ordered alloys, InAs, GaSb, AlSb, AlP, BP, BAs, BeTe, CdSe, the polar faces of CdS, compound contacts on any of these but Si and Ge, hole barriers, interface energies and the effect of changing the face are unchecked.", "properties": {"electron barrier": {"bar": "missed, with an error in a change of 0.42 eV, against a bar of 0.40 and 1.50 for predicting no change, once two partly finished cases are counted", "least_change_taken_as_resolved": "0.45 eV"}}, "failed": {"a barrier's change between two contacts on one III–V crystal": "an error in a change of 0.22 eV, against a bar of 0.40 and 0.17 for predicting no change", "a barrier's change between two nitrides or other such compounds on Si or Ge": "an error in a change of 0.36 eV, against a bar of 0.40 and 0.26 for predicting no change"}}, "notes": ["every interface is clean and at 0 K; the search lets the outer 3 to 4 Å of each crystal mix, which for a reactive metal can take up most or all of the contact, as that may be only 11 Å thick", "the search is short and can miss the lowest arrangement, and the barriers have no image lowering or band bending", "the k-mesh is shifted to leave out the zone's centre, so states at a band's very edge aren't sampled; a negative barrier means that the Fermi level lies in the band, and its size is rough", "VASP supplied the band edges' small steps from the k-mesh to the true extrema, and the spin–orbit shift"], "caution": "Some of these results are doubtful; see the notes after them.", "electron_barrier_eV": 1.42, "hole_barrier_eV": 0.99, "hse06_band_gap_eV": 2.41, "interface_energy_J_per_m2": 1.12, "interface_energy_with_no_reservoir_J_per_m2": 1.89, "values_are": "means over the cells", "cells_without_a_result": 0, "barrier_standard_error_eV": 0.1, "barrier_standard_error_is": "from the 0.14 eV by which such a contact's cells usually scatter", "chemical_potentials_against_the_elements_eV": {"Be": -0.47, "Te": -0.47, "Co": -0.54, "Al": -0.54}, "cells": [{"contact_face": "(100)", "contact_strains_percent": [0.2, 0.2], "area_angstrom2": 64.1, "formula": "Al40Be32Co32Te36", "electron_barrier_eV": 1.35, "hole_barrier_eV": 1.06, "interface_energy_J_per_m2": 1.08, "k_mesh": [4, 4, 1], "largest_force_eV_per_angstrom": 0.035, "relaxation_settled": true, "thickest_mixed_layer_angstrom": 0.0, "contact_atoms": 72, "contact_atoms_over_3.6_angstrom_from_the_semiconductors": 56, "structure_from_the_learned_potential": {"lattice_angstrom": [[8.005, 0.0, 0.0], [0.0, 8.005, 0.0], [1.996, -2.007, 38.829]], "species": ["Al", "Al", "Al", "Al", "Al", "Al", "Al", "Al", "Co", "Co", "Co", "Co", "Co", "Co", "Co", "Co", "Al", "Al", "Al", "Al", "Al", "Al", "Al", "Al", "Te", "Te", "Te", "Te", "Be", "Be", "Be", "Be", "Te", "Te", "Te", "Te", "Be", "Be", "Be", "Be", "Te", "Te", "Te", "Te", "Be", "Be", "Be", "Be", "Te", "Te", "Te", "Te", "Be", "Be", "Be", "Be", "Te", "Te", "Te", "Te", "Be", "Be", "Be", "Be", "Te", "Te", "Te", "Te", "Be", "Be", "Be", "Be", "Te", "Te", "Te", "Te", "Be", "Be", "Be", "Be", "Te", "Te", "Te", "Te", "Be", "Be", "Be", "Be", "Te", "Te", "Te", "Te", "Al", "Al", "Al", "Al", "Al", "Al", "Al", "Al", "Co", "Co", "Co", "Co", "Co", "Co", "Co", "Co", "Al", "Al", "Al", "Al", "Al", "Al", "Al", "Al", "Co", "Co", "Co", "Co", "Co", "Co", "Co", "Co", "Al", "Al", "Al", "Al", "Al", "Al", "Al", "Al", "Co", "Co", "Co", "Co", "Co", "Co", "Co", "Co"], "cartesian_positions_angstrom": [[3.005, 2.991, -16.593], [7.008, 6.993, -16.593], [7.008, 2.991, -16.593], [3.005, 6.993, -16.593], [4.994, 0.997, -16.592], [0.991, 0.997, -16.592], [0.991, 4.999, -16.592], [4.994, 4.999, -16.592], [2.988, 4.989, -15.138], [6.99, 4.989, -15.138], [6.99, 0.986, -15.138], [2.988, 0.986, -15.138], [1.01, 3.001, -15.14], [1.01, 7.003, -15.14], [5.012, 7.003, -15.14], [5.012, 3.0, -15.14], [3.03, 6.994, -13.759], [7.032, 6.994, -13.759], [3.03, 2.991, -13.759], [7.032, 2.991, -13.759], [0.966, 0.995, -13.756], [0.966, 4.998, -13.756], [4.968, 4.998, -13.756], [4.968, 0.995, -13.756], [4.008, 6.009, -11.33], [8.01, 2.006, -11.33], [4.008, 2.008, -11.33], [8.01, 6.01, -11.329], [6.008, 6.006, -9.904], [2.006, 2.004, -9.905], [6.008, 2.004, -9.904], [2.006, 6.006, -9.905], [6.009, 8.007, -8.497], [6.007, 4.004, -8.498], [2.005, 8.007, -8.498], [2.006, 4.004, -8.499], [8.008, 4.004, -7.073], [8.008, 0.002, -7.071], [4.005, 0.002, -7.072], [4.005, 4.004, -7.072], [4.004, 6.004, -5.666], [4.004, 2.002, -5.665], [0.001, 6.003, -5.665], [0.001, 2.003, -5.665], [6.004, 2.001, -4.245], [6.004, 6.004, -4.245], [2.001, 2.001, -4.245], [2.001, 6.004, -4.245], [6.004, 4.002, -2.83], [6.004, 8.005, -2.83], [2.001, 4.002, -2.83], [2.001, 8.005, -2.83], [0.0, 0.0, -1.415], [0.0, 4.002, -1.415], [4.002, 0.0, -1.415], [4.002, 4.002, -1.415], [0.0, 2.001, 0.0], [0.0, 6.004, 0.0], [4.002, 2.001, 0.0], [4.002, 6.004, 0.0], [2.001, 6.004, 1.415], [2.001, 2.001, 1.415], [6.004, 6.004, 1.415], [6.004, 2.001, 1.415], [2.001, 8.005, 2.83], [2.001, 4.002, 2.83], [6.004, 8.005, 2.83], [6.004, 4.002, 2.83], [4.002, 4.002, 4.245], [4.002, 0.0, 4.245], [8.005, 4.002, 4.245], [8.005, 0.0, 4.245], [4.001, 6.003, 5.664], [4.001, 2.0, 5.664], [-0.001, 6.002, 5.664], [-0.001, 2.0, 5.665], [6.001, 2.001, 7.072], [1.999, 6.003, 7.072], [6.001, 6.003, 7.073], [1.999, 2.0, 7.074], [6.001, 4.0, 8.496], [5.998, -0.002, 8.496], [1.997, 8.001, 8.497], [1.995, 4.0, 8.497], [7.999, 3.999, 9.905], [3.996, 3.998, 9.902], [3.996, -0.004, 9.905], [7.998, -0.004, 9.903], [0.003, 1.995, 11.326], [4.007, 1.996, 11.326], [0.005, 5.999, 11.326], [4.004, 5.996, 11.325], [2.997, 2.954, 13.755], [2.997, 6.957, 13.755], [7.0, 2.954, 13.755], [7.0, 6.957, 13.755], [0.989, 1.018, 13.757], [4.991, 1.018, 13.757], [0.989, 5.02, 13.757], [4.991, 5.02, 13.757], [2.989, 4.977, 15.139], [6.991, 0.975, 15.139], [2.989, 0.975, 15.14], [6.991, 4.977, 15.139], [1.0, 7.001, 15.14], [1.0, 2.998, 15.14], [5.002, 2.998, 15.14], [5.002, 7.001, 15.14], [0.99, 4.995, 16.592], [4.992, 0.992, 16.592], [4.992, 4.995, 16.592], [0.99, 0.992, 16.592], [7.0, 6.984, 16.592], [7.0, 2.982, 16.592], [2.998, 2.982, 16.592], [2.998, 6.984, 16.592], [4.996, 2.989, 18.006], [2.994, 0.985, 18.005], [4.996, 6.991, 18.006], [2.994, 4.987, 18.005], [0.994, 2.989, 18.006], [6.997, 0.985, 18.005], [0.994, 6.991, 18.006], [6.997, 4.987, 18.005], [6.996, 2.987, 19.414], [4.996, 0.987, 19.414], [6.996, 6.99, 19.414], [4.996, 4.989, 19.414], [2.994, 2.987, 19.414], [0.993, 0.987, 19.414], [2.994, 6.99, 19.414], [0.993, 4.989, 19.414], [4.994, 2.987, 20.822], [2.996, 0.987, 20.823], [4.994, 6.99, 20.823], [2.996, 4.989, 20.822], [0.992, 2.987, 20.822], [6.999, 0.987, 20.823], [0.992, 6.99, 20.822], [6.999, 4.989, 20.823]]}, "structure_relaxed_in_r2scan": {"lattice_angstrom": [[8.005, 0.0, 0.0], [0.0, 8.005, 0.0], [1.997, -2.01, 38.834]], "species": ["Al", "Al", "Al", "Al", "Al", "Al", "Al", "Al", "Co", "Co", "Co", "Co", "Co", "Co", "Co", "Co", "Al", "Al", "Al", "Al", "Al", "Al", "Al", "Al", "Te", "Te", "Te", "Te", "Be", "Be", "Be", "Be", "Te", "Te", "Te", "Te", "Be", "Be", "Be", "Be", "Te", "Te", "Te", "Te", "Be", "Be", "Be", "Be", "Te", "Te", "Te", "Te", "Be", "Be", "Be", "Be", "Te", "Te", "Te", "Te", "Be", "Be", "Be", "Be", "Te", "Te", "Te", "Te", "Be", "Be", "Be", "Be", "Te", "Te", "Te", "Te", "Be", "Be", "Be", "Be", "Te", "Te", "Te", "Te", "Be", "Be", "Be", "Be", "Te", "Te", "Te", "Te", "Al", "Al", "Al", "Al", "Al", "Al", "Al", "Al", "Co", "Co", "Co", "Co", "Co", "Co", "Co", "Co", "Al", "Al", "Al", "Al", "Al", "Al", "Al", "Al", "Co", "Co", "Co", "Co", "Co", "Co", "Co", "Co", "Al", "Al", "Al", "Al", "Al", "Al", "Al", "Al", "Co", "Co", "Co", "Co", "Co", "Co", "Co", "Co"], "cartesian_positions_angstrom": [[3.003, 2.994, -16.591], [7.006, 6.997, -16.591], [7.006, 2.994, -16.591], [3.003, 6.997, -16.591], [4.996, 0.999, -16.591], [0.994, 0.999, -16.591], [0.994, 5.001, -16.591], [4.996, 5.001, -16.591], [2.99, 4.994, -15.14], [6.992, 4.994, -15.14], [6.992, 0.991, -15.14], [2.99, 0.991, -15.14], [1.008, 3.002, -15.141], [1.008, 7.004, -15.141], [5.01, 7.004, -15.141], [5.01, 3.002, -15.141], [3.02, 6.999, -13.781], [7.023, 6.999, -13.781], [3.02, 2.997, -13.781], [7.023, 2.997, -13.781], [0.977, 0.996, -13.78], [0.977, 4.999, -13.78], [4.98, 4.999, -13.78], [4.98, 0.996, -13.78], [4.004, 6.004, -11.335], [8.008, 2.004, -11.336], [4.006, 2.004, -11.335], [8.008, 6.006, -11.336], [6.007, 6.006, -9.91], [2.005, 2.005, -9.91], [6.008, 2.005, -9.909], [2.004, 6.007, -9.908], [6.005, 8.008, -8.494], [6.006, 4.006, -8.494], [2.004, 8.009, -8.494], [2.004, 4.005, -8.493], [8.007, 4.005, -7.077], [8.007, 0.003, -7.078], [4.005, 0.003, -7.077], [4.005, 4.005, -7.076], [4.003, 6.007, -5.659], [4.002, 2.004, -5.659], [0.0, 6.007, -5.66], [0.001, 2.003, -5.66], [6.004, 2.001, -4.245], [6.004, 6.004, -4.245], [2.001, 2.001, -4.245], [2.001, 6.004, -4.245], [6.004, 4.002, -2.83], [6.004, 8.005, -2.83], [2.001, 4.002, -2.83], [2.001, 8.005, -2.83], [0.0, 0.0, -1.415], [0.0, 4.002, -1.415], [4.002, 0.0, -1.415], [4.002, 4.002, -1.415], [0.0, 2.001, 0.0], [0.0, 6.004, 0.0], [4.002, 2.001, 0.0], [4.002, 6.004, 0.0], [2.001, 6.004, 1.415], [2.001, 2.001, 1.415], [6.004, 6.004, 1.415], [6.004, 2.001, 1.415], [2.001, 8.005, 2.83], [2.001, 4.002, 2.83], [6.004, 8.005, 2.83], [6.004, 4.002, 2.83], [4.002, 4.002, 4.245], [4.002, 0.0, 4.245], [8.005, 4.002, 4.245], [8.005, 0.0, 4.245], [4.003, 6.002, 5.66], [4.001, 2.001, 5.659], [-0.002, 6.003, 5.659], [0.0, 2.0, 5.659], [6.003, 1.998, 7.075], [2.0, 6.0, 7.076], [6.003, 6.0, 7.078], [2.0, 1.998, 7.077], [6.0, 3.997, 8.492], [6.002, -0.002, 8.492], [1.999, 8.0, 8.492], [2.001, 3.999, 8.492], [8.002, 3.997, 9.907], [4.0, 3.997, 9.909], [4.0, -0.006, 9.908], [8.002, -0.005, 9.908], [-0.002, 1.995, 11.334], [4.0, 1.994, 11.335], [-0.001, 5.997, 11.334], [4.0, 5.997, 11.335], [2.996, 2.967, 13.778], [2.996, 6.97, 13.778], [6.998, 2.967, 13.778], [6.998, 6.97, 13.778], [0.994, 1.008, 13.779], [4.996, 1.008, 13.779], [0.994, 5.01, 13.779], [4.996, 5.011, 13.779], [2.991, 4.98, 15.138], [6.993, 0.978, 15.138], [2.991, 0.978, 15.138], [6.993, 4.98, 15.138], [0.999, 7.0, 15.139], [0.999, 2.998, 15.139], [5.001, 2.998, 15.139], [5.001, 7.0, 15.139], [0.991, 4.993, 16.588], [4.994, 0.991, 16.588], [4.994, 4.993, 16.588], [0.991, 0.991, 16.588], [7.0, 6.986, 16.588], [7.0, 2.984, 16.588], [2.998, 2.984, 16.588], [2.998, 6.986, 16.588], [4.997, 2.988, 18.005], [2.994, 0.987, 18.005], [4.997, 6.99, 18.005], [2.994, 4.99, 18.005], [0.995, 2.988, 18.005], [6.997, 0.987, 18.005], [0.995, 6.99, 18.005], [6.997, 4.99, 18.005], [6.998, 2.988, 19.416], [4.996, 0.986, 19.416], [6.998, 6.991, 19.416], [4.996, 4.988, 19.416], [2.996, 2.988, 19.416], [0.993, 0.986, 19.416], [2.996, 6.991, 19.416], [0.993, 4.988, 19.416], [4.997, 2.987, 20.827], [2.995, 0.987, 20.827], [4.997, 6.99, 20.827], [2.995, 4.99, 20.827], [0.994, 2.987, 20.827], [6.997, 0.987, 20.827], [0.994, 6.99, 20.827], [6.997, 4.99, 20.827]]}}, {"contact_face": "(100)", "contact_strains_percent": [0.2, 0.2], "area_angstrom2": 80.1, "formula": "Al49Be40Co40Te46", "electron_barrier_eV": 1.48, "hole_barrier_eV": 0.93, "interface_energy_J_per_m2": 1.16, "k_mesh": [4, 4, 1], "largest_force_eV_per_angstrom": 0.031, "relaxation_settled": true, "thickest_mixed_layer_angstrom": 0.0, "contact_atoms": 89, "contact_atoms_over_3.6_angstrom_from_the_semiconductors": 66, "structure_from_the_learned_potential": {"lattice_angstrom": [[4.002, 8.005, 0.0], [-8.005, 4.002, 0.0], [1.314, 0.564, 38.946]], "species": ["Al", "Al", "Al", "Al", "Al", "Al", "Al", "Al", "Al", "Al", "Co", "Co", "Co", "Co", "Co", "Co", "Co", "Co", "Co", "Co", "Al", "Al", "Al", "Al", "Al", "Al", "Al", "Al", "Al", "Te", "Te", "Te", "Te", "Te", "Te", "Be", "Be", "Be", "Be", "Be", "Te", "Te", "Te", "Te", "Te", "Be", "Be", "Be", "Be", "Be", "Te", "Te", "Te", "Te", "Te", "Be", "Be", "Be", "Be", "Be", "Te", "Te", "Te", "Te", "Te", "Be", "Be", "Be", "Be", "Be", "Te", "Te", "Te", "Te", "Te", "Be", "Be", "Be", "Be", "Be", "Te", "Te", "Te", "Te", "Te", "Be", "Be", "Be", "Be", "Be", "Te", "Te", "Te", "Te", "Te", "Be", "Be", "Be", "Be", "Be", "Te", "Te", "Te", "Te", "Te", "Be", "Be", "Be", "Be", "Be", "Te", "Te", "Te", "Te", "Te", "Al", "Al", "Al", "Al", "Al", "Al", "Al", "Al", "Al", "Al", "Co", "Co", "Co", "Co", "Co", "Co", "Co", "Co", "Co", "Co", "Al", "Al", "Al", "Al", "Al", "Al", "Al", "Al", "Al", "Al", "Co", "Co", "Co", "Co", "Co", "Co", "Co", "Co", "Co", "Co", "Al", "Al", "Al", "Al", "Al", "Al", "Al", "Al", "Al", "Al", "Co", "Co", "Co", "Co", "Co", "Co", "Co", "Co", "Co", "Co"], "cartesian_positions_angstrom": [[-5.996, 4.002, -16.711], [-2.39, 9.204, -16.67], [-5.599, 6.807, -16.671], [-2.787, 6.389, -16.648], [2.803, 5.619, -16.649], [-3.184, 3.592, -16.642], [3.201, 8.414, -16.643], [-0.389, 3.205, -16.626], [0.407, 8.802, -16.625], [0.009, 6.004, -16.613], [-3.994, 8.004, -15.257], [-4.415, 5.17, -15.24], [-3.573, 10.839, -15.238], [-0.82, 10.419, -15.216], [-7.169, 5.59, -15.218], [-1.993, 2.0, -15.171], [-1.206, 7.596, -15.148], [1.224, 4.408, -15.148], [-1.599, 4.788, -15.124], [1.617, 7.216, -15.122], [-2.458, 9.134, -13.875], [-5.527, 6.873, -13.874], [-5.138, 9.628, -13.831], [-2.85, 6.38, -13.833], [-0.35, 3.196, -13.778], [-3.154, 3.562, -13.764], [0.368, 8.81, -13.778], [-0.829, 0.44, -13.765], [0.009, 6.003, -13.77], [-5.994, 4.002, -13.572], [-0.129, 1.973, -11.37], [-3.866, 2.032, -11.371], [-4.042, 9.961, -11.361], [-3.956, 6.039, -11.364], [0.006, 6.008, -11.181], [-1.957, 9.999, -9.986], [-6.044, 6.007, -9.989], [-2.002, 6.061, -9.87], [2.009, 5.946, -9.867], [-1.999, 2.002, -9.846], [-5.999, 4.0, -8.572], [-1.985, 8.052, -8.486], [-6.014, 7.954, -8.49], [-2.023, 4.024, -8.481], [2.032, 7.984, -8.478], [-7.986, 4.0, -7.08], [-4.014, 4.006, -7.081], [-4.002, 8.005, -7.076], [-0.013, 3.994, -7.068], [0.019, 8.014, -7.066], [-0.001, 10.014, -5.662], [-4.001, 6.004, -5.665], [-4.0, 10.004, -5.665], [0.004, 1.994, -5.661], [0.001, 6.002, -5.666], [2.001, 6.004, -4.245], [-2.001, 2.001, -4.245], [-2.001, 6.004, -4.245], [-2.001, 10.006, -4.245], [-6.004, 6.004, -4.245], [2.001, 8.005, -2.83], [-2.001, 4.002, -2.83], [-2.001, 8.005, -2.83], [-6.004, 4.002, -2.83], [-6.004, 8.005, -2.83], [-4.002, 8.005, -1.415], [0.0, 0.0, -1.415], [0.0, 4.002, -1.415], [0.0, 8.005, -1.415], [-4.002, 4.002, -1.415], [-4.002, 10.006, 0.0], [0.0, 2.001, 0.0], [0.0, 6.004, 0.0], [0.0, 10.006, 0.0], [-4.002, 6.004, 0.0], [-2.001, 6.004, 1.415], [-2.001, 10.006, 1.415], [-6.004, 6.004, 1.415], [2.001, 6.004, 1.415], [-2.001, 2.001, 1.415], [-2.001, 8.005, 2.83], [-6.004, 4.002, 2.83], [-6.004, 8.005, 2.83], [2.001, 8.005, 2.83], [-2.001, 4.002, 2.83], [0.0, 4.002, 4.245], [0.0, 8.005, 4.245], [-4.002, 4.002, 4.245], [-4.002, 8.005, 4.245], [4.002, 8.005, 4.245], [-0.006, 5.999, 5.662], [0.004, 10.008, 5.662], [-4.001, 6.004, 5.665], [-4.007, 10.003, 5.665], [0.0, 2.003, 5.663], [-2.002, 9.992, 7.07], [1.991, 6.012, 7.073], [-6.005, 6.008, 7.075], [-1.999, 2.017, 7.077], [-2.002, 5.995, 7.082], [2.006, 8.024, 8.47], [-5.971, 3.996, 8.472], [-2.024, 7.981, 8.492], [1.961, 4.01, 8.509], [-1.992, 4.006, 8.555], [-7.969, 4.016, 9.851], [-0.004, 8.014, 9.859], [-4.048, 7.999, 9.9], [-4.018, 3.959, 9.94], [0.005, 4.037, 9.995], [-4.01, 10.029, 11.181], [-0.01, 1.952, 11.345], [0.053, 9.926, 11.34], [-4.017, 5.983, 11.37], [-0.034, 6.14, 11.405], [-2.285, 1.424, 13.724], [-3.884, 10.164, 13.77], [-1.075, 9.775, 13.775], [1.31, 6.538, 13.773], [-1.462, 6.905, 13.796], [-7.475, 5.021, 13.822], [-4.284, 7.312, 13.836], [-4.66, 4.62, 13.844], [0.902, 3.738, 13.908], [-1.879, 4.181, 13.965], [2.912, 7.783, 15.116], [-6.277, 3.375, 15.135], [-2.674, 8.552, 15.131], [0.125, 8.164, 15.162], [-5.485, 8.961, 15.163], [-3.484, 2.975, 15.217], [-5.882, 6.166, 15.247], [-0.692, 2.565, 15.261], [-3.068, 5.772, 15.277], [-0.274, 5.356, 15.269], [-3.88, 10.173, 16.611], [-1.084, 9.766, 16.627], [1.332, 6.576, 16.638], [-2.291, 1.352, 16.64], [-7.493, 4.952, 16.649], [-1.467, 6.984, 16.659], [-4.276, 7.381, 16.661], [-4.687, 4.56, 16.668], [0.926, 3.766, 16.686], [-1.883, 4.163, 16.705], [-3.078, 5.774, 18.08], [-3.486, 2.955, 18.071], [0.125, 8.17, 18.067], [-0.27, 5.373, 18.086], [-5.884, 6.166, 18.071], [-6.289, 3.358, 18.05], [-2.679, 8.577, 18.054], [-0.683, 2.555, 18.08], [2.922, 7.764, 18.056], [-5.476, 8.978, 18.062], [-1.476, 6.972, 19.479], [-1.876, 4.164, 19.484], [-2.279, 1.36, 19.48], [1.324, 6.57, 19.482], [-4.282, 7.373, 19.474], [-4.683, 4.564, 19.466], [-1.081, 9.766, 19.47], [0.921, 3.768, 19.483], [-7.487, 4.964, 19.474], [-3.884, 10.171, 19.47], [-3.073, 5.766, 20.876], [-3.476, 2.956, 20.878], [0.128, 8.163, 20.9], [-0.272, 5.366, 20.905], [-5.888, 6.174, 20.877], [-6.291, 3.366, 20.871], [-2.68, 8.571, 20.88], [-0.679, 2.563, 20.895], [2.919, 7.769, 20.9], [-5.486, 8.976, 20.897]]}, "structure_relaxed_in_r2scan": {"lattice_angstrom": [[4.002, 8.005, 0.0], [-8.005, 4.002, 0.0], [1.318, 0.566, 38.93]], "species": ["Al", "Al", "Al", "Al", "Al", "Al", "Al", "Al", "Al", "Al", "Co", "Co", "Co", "Co", "Co", "Co", "Co", "Co", "Co", "Co", "Al", "Al", "Al", "Al", "Al", "Al", "Al", "Al", "Al", "Te", "Te", "Te", "Te", "Te", "Te", "Be", "Be", "Be", "Be", "Be", "Te", "Te", "Te", "Te", "Te", "Be", "Be", "Be", "Be", "Be", "Te", "Te", "Te", "Te", "Te", "Be", "Be", "Be", "Be", "Be", "Te", "Te", "Te", "Te", "Te", "Be", "Be", "Be", "Be", "Be", "Te", "Te", "Te", "Te", "Te", "Be", "Be", "Be", "Be", "Be", "Te", "Te", "Te", "Te", "Te", "Be", "Be", "Be", "Be", "Be", "Te", "Te", "Te", "Te", "Te", "Be", "Be", "Be", "Be", "Be", "Te", "Te", "Te", "Te", "Te", "Be", "Be", "Be", "Be", "Be", "Te", "Te", "Te", "Te", "Te", "Al", "Al", "Al", "Al", "Al", "Al", "Al", "Al", "Al", "Al", "Co", "Co", "Co", "Co", "Co", "Co", "Co", "Co", "Co", "Co", "Al", "Al", "Al", "Al", "Al", "Al", "Al", "Al", "Al", "Al", "Co", "Co", "Co", "Co", "Co", "Co", "Co", "Co", "Co", "Co", "Al", "Al", "Al", "Al", "Al", "Al", "Al", "Al", "Al", "Al", "Co", "Co", "Co", "Co", "Co", "Co", "Co", "Co", "Co", "Co"], "cartesian_positions_angstrom": [[-5.999, 4.001, -16.695], [-2.396, 9.203, -16.665], [-5.6, 6.804, -16.665], [-2.796, 6.384, -16.637], [2.805, 5.62, -16.638], [-3.187, 3.589, -16.636], [3.196, 8.415, -16.637], [-0.391, 3.199, -16.618], [0.4, 8.804, -16.617], [0.005, 6.002, -16.602], [-3.998, 8.004, -15.257], [-4.417, 5.157, -15.234], [-3.578, 10.85, -15.234], [-0.828, 10.414, -15.219], [-7.169, 5.593, -15.218], [-1.997, 1.999, -15.173], [-1.212, 7.589, -15.147], [1.223, 4.416, -15.146], [-1.598, 4.783, -15.124], [1.608, 7.222, -15.122], [-2.456, 9.141, -13.896], [-5.539, 6.866, -13.897], [-5.137, 9.634, -13.831], [-2.858, 6.372, -13.832], [-0.356, 3.188, -13.787], [-3.154, 3.557, -13.772], [0.364, 8.818, -13.786], [-0.839, 0.444, -13.77], [0.004, 6.002, -13.759], [-5.998, 4.001, -13.569], [-0.123, 1.966, -11.372], [-3.873, 2.038, -11.372], [-4.06, 9.949, -11.336], [-3.942, 6.062, -11.337], [0.002, 6.006, -11.157], [-1.963, 10.007, -9.992], [-6.038, 6.004, -9.992], [-1.998, 6.054, -9.854], [2.001, 5.956, -9.853], [-1.999, 2.002, -9.853], [-6.002, 4.003, -8.564], [-1.987, 8.055, -8.486], [-6.014, 7.957, -8.487], [-2.02, 4.016, -8.47], [2.023, 7.992, -8.468], [-7.989, 4.002, -7.084], [-4.015, 4.004, -7.085], [-4.001, 8.005, -7.08], [-0.008, 3.993, -7.068], [0.01, 8.015, -7.066], [-0.003, 10.014, -5.657], [-4.002, 6.003, -5.664], [-4.001, 10.007, -5.664], [0.004, 1.995, -5.657], [0.001, 6.004, -5.662], [2.001, 6.004, -4.245], [-2.001, 2.001, -4.245], [-2.001, 6.004, -4.245], [-2.001, 10.006, -4.245], [-6.004, 6.004, -4.245], [2.001, 8.005, -2.83], [-2.001, 4.002, -2.83], [-2.001, 8.005, -2.83], [-6.004, 4.002, -2.83], [-6.004, 8.005, -2.83], [-4.002, 8.005, -1.415], [0.0, 0.0, -1.415], [0.0, 4.002, -1.415], [0.0, 8.005, -1.415], [-4.002, 4.002, -1.415], [-4.002, 10.006, 0.0], [0.0, 2.001, 0.0], [0.0, 6.004, 0.0], [0.0, 10.006, 0.0], [-4.002, 6.004, 0.0], [-2.001, 6.004, 1.415], [-2.001, 10.006, 1.415], [-6.004, 6.004, 1.415], [2.001, 6.004, 1.415], [-2.001, 2.001, 1.415], [-2.001, 8.005, 2.83], [-6.004, 4.002, 2.83], [-6.004, 8.005, 2.83], [2.001, 8.005, 2.83], [-2.001, 4.002, 2.83], [0.0, 4.002, 4.245], [0.0, 8.005, 4.245], [-4.002, 4.002, 4.245], [-4.002, 8.005, 4.245], [4.002, 8.005, 4.245], [-0.008, 5.999, 5.658], [0.003, 10.01, 5.659], [-4.002, 6.005, 5.666], [-4.007, 10.003, 5.663], [-0.0, 2.003, 5.663], [-2.0, 9.996, 7.07], [1.988, 6.005, 7.073], [-6.005, 6.007, 7.081], [-2.0, 2.015, 7.08], [-2.002, 5.992, 7.086], [1.995, 8.019, 8.46], [-5.97, 3.996, 8.475], [-2.019, 7.984, 8.483], [1.959, 4.01, 8.512], [-1.99, 4.005, 8.556], [-7.981, 4.01, 9.837], [-0.007, 8.011, 9.867], [-4.04, 7.999, 9.888], [-4.008, 3.96, 9.95], [0.004, 4.029, 10.012], [-4.022, 10.027, 11.162], [-0.005, 1.93, 11.332], [0.055, 9.928, 11.345], [-4.04, 6.0, 11.367], [-0.043, 6.136, 11.415], [-2.292, 1.411, 13.736], [-3.885, 10.162, 13.758], [-1.075, 9.775, 13.772], [1.309, 6.54, 13.775], [-1.46, 6.912, 13.805], [-7.48, 5.024, 13.814], [-4.278, 7.309, 13.841], [-4.662, 4.616, 13.862], [0.913, 3.74, 13.933], [-1.877, 4.18, 13.977], [2.909, 7.783, 15.11], [-6.282, 3.377, 15.125], [-2.67, 8.551, 15.123], [0.126, 8.164, 15.156], [-5.479, 8.961, 15.16], [-3.487, 2.976, 15.208], [-5.882, 6.166, 15.244], [-0.698, 2.565, 15.251], [-3.059, 5.771, 15.269], [-0.269, 5.356, 15.264], [-3.878, 10.173, 16.6], [-1.084, 9.765, 16.617], [1.333, 6.576, 16.63], [-2.29, 1.354, 16.633], [-7.491, 4.955, 16.639], [-1.468, 6.981, 16.652], [-4.275, 7.376, 16.652], [-4.684, 4.562, 16.661], [0.927, 3.764, 16.682], [-1.882, 4.163, 16.699], [-3.076, 5.773, 18.071], [-3.488, 2.955, 18.058], [0.125, 8.169, 18.053], [-0.268, 5.374, 18.074], [-5.883, 6.166, 18.06], [-6.29, 3.358, 18.035], [-2.679, 8.577, 18.039], [-0.683, 2.554, 18.068], [2.923, 7.763, 18.04], [-5.475, 8.979, 18.048], [-1.475, 6.972, 19.472], [-1.874, 4.163, 19.476], [-2.279, 1.359, 19.472], [1.326, 6.571, 19.473], [-4.281, 7.374, 19.464], [-4.683, 4.564, 19.458], [-1.081, 9.766, 19.46], [0.923, 3.768, 19.477], [-7.488, 4.964, 19.465], [-3.883, 10.172, 19.462], [-3.074, 5.762, 20.868], [-3.48, 2.958, 20.868], [0.128, 8.162, 20.895], [-0.27, 5.368, 20.899], [-5.885, 6.172, 20.868], [-6.29, 3.37, 20.862], [-2.68, 8.571, 20.872], [-0.679, 2.562, 20.888], [2.918, 7.768, 20.895], [-5.485, 8.978, 20.893]]}}], "notes_on_the_results": {"notes": ["in cells 1 and 2 the two interfaces together are rich in the semiconductor's anions, as the search could choose among a face's endings and add atoms; a real contact with fewer to draw on could have another barrier", "the search could add or remove atoms at the chemical potentials given, as if from a reservoir, and the interface energy includes what that gained; had the two crystals been their only source, with pure elements left over, the same cells would give 1.89 J/m², or less if those elements reacted in turn"]}, "run_times": ["structure search with the learned potential PET-MAD, 5 runs (140 to 175 atoms): 421 to 883 s each on 16 vCPUs (AMD EPYC, Intel Xeon).", "r²SCAN relaxation in our DFT code, 2 runs (140 to 175 atoms): 97 to 229 s each on 16 vCPUs (AMD EPYC, Intel Xeon).", "r²SCAN single point in our DFT code (140 atoms): 733 s on 16 vCPUs (Intel Xeon).", "r²SCAN single point in our DFT code (175 atoms): 321 s on 16 vCPUs (Intel Xeon)."]}